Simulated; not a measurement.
{"formula": "SrSe3", "space_group": "P-42_1m", "property": "effective masses", "method": {"name": "r²SCAN+rVV10 without spin–orbit coupling or phonons, as the bare bands' conductivity masses, averaged over each edge's carriers at 300 K", "program": "The DFT code and BoltzTraP2 26.3.1", "known_error": "In our tests against HSE06 with spin–orbit coupling, r²SCAN's mean masses were 8% off for the electrons of 12 semiconductors and 13% off for the holes of nine, which were mostly too light."}, "notes": ["A carrier's mass is the harmonic mean over directions.", "The distance to the next band is the least at one k-point, among the states within 0.1 eV of the edge.", "Coordinates of k are in the reciprocal axes of the conventional cell.", "The remaining notes are on the crystal's structure and ground state.", "The gap in r²SCAN+rVV10 is typically 20 to 30% too narrow, by our tests."], "caution": "The crystal's structure or ground state is in some doubt; see the notes after the results.", "values": {"electron_mass_mₑ": 0.73, "electron_masses_by_direction_mₑ": {"in the ab plane": 0.53, "along c": 3.3}, "electron_density_of_states_mass_mₑ": 1.0, "effective_density_of_conduction_states_at_300_K_per_cm3": 2.6e+19, "conduction_bottom_at": "Γ", "distance_to_the_next_conduction_band_eV": 0.2, "hole_mass_mₑ": 1.9, "hole_masses_by_direction_mₑ": {"in the ab plane": 1.5, "along c": 3.3}, "hole_density_of_states_mass_mₑ": 8.0, "effective_density_of_valence_states_at_300_K_per_cm3": 5.7e+20, "valence_top_at": "near k = (0.15, 0.15, 0.11)", "distance_to_the_next_valence_band_eV": 0.0}, "structure": {"cell": {"a": 7.146, "c": 4.016}, "sites": [["Sr", "2a", 0, 0, 0], ["Se", "2c", 0, 0.5, 0.1587], ["Se", "4e", 0.1972, 0.6972, 0.4877]], "relaxed_in": "r²SCAN+rVV10", "starting_structure": "a calculated one from the Alexandria database"}, "ground_state": {"method": "r²SCAN+rVV10", "program": "dft", "energy_above_hull_meV_per_atom": 32, "magnetic_order": "none"}, "notes_on_the_results": {"notes": ["The remaining notes are on the crystal's structure and ground state.", "Learned potentials relaxed some other structures of this formula and put them higher, and DFT didn't calculate them, so one may still be lower."]}, "run_times": {"this_property": ["r²SCAN+rVV10 single point with band energies, 2 runs (8 atoms, 48 k-points): 12 s (bands at 2 k-points) and 15 s (bands at 36 k-points) on 4 vCPUs (AMD EPYC).", "r²SCAN+rVV10 single point with band energies, 5 runs (8 atoms, 48 k-points): from 11 s (bands at 253 k-points) to 19 s (bands at 320 k-points) on 16 vCPUs (AMD EPYC), summing to 73 s.", "BoltzTraP2, band interpolation and Boltzmann transport (8 atoms, 5 bands, 679 irreducible k-points): 17 s on 4 vCPUs (AMD EPYC).", "Together these used 22 vCPU-minutes."]}}